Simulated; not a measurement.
{"material": "amorphous B₆₀Si₂₁Na₁₉ oxide", "family": "silicate glasses and oxynitrides", "design": {"base": "B", "second": "Si", "second_percent": 21, "third": "Na", "third_percent": 19, "fourth": null, "fourth_percent": 0, "nitrogen": 0}, "nominal_atomic_percent": {"B": 24.84, "Na": 7.87, "O": 58.59, "Si": 8.7}, "method": "One cell of this glass, which learned potentials quenched from the melt and DFT then relaxed. One cell's values scatter about the glass's. Springs kept the hot anions from pairing. So fast a quench leaves more disorder than a real glass has, and the composition may really crystallise or unmix. VASP then calculated the cells in r²SCAN+rVV10 at one k-point, without spin. A cell counts as relaxed if no force is over 0.15 eV/Å. A learned potential proposes how the ions follow a strain or a field, and directions in which it slides are pinned. That can leave one cell's modulus a fifth too high. The moduli are Voigt's averages, an upper bound. Neighbours are counted within 1.32 times the cation's usual distance to its three nearest anions, and their means are over the cations. The mean bond length averages each kind of bond's median. The formation energy is from the elements' crystals and molecules, whose runs had their own cutoff and k-meshes, with no correction. The electrons' responses are plain r²SCAN's. The spectrum is of independent electrons on a finer mesh, with the empty bands raised by HSE06's shift. Tauc's line is fitted where α is 30,000 to 200,000 per cm, and no gap is given where it ends well below the cells' lowest transitions. The index is at 633 nm, from ε∞ in a finite field, with that spectrum's dispersion.", "check_against_measurements": {"summary": "Against measurements on dense films and bulk glasses of oxides and oxynitrides, this method's mean error, and its root-mean-square error in a change, were: density 1% low and 5% (45 cases); Young's modulus 18% low and 21% (29 cases); index 1% high and 3% (34 cases); dielectric constant κ 3% low and 37% (76 cases); Tauc gap 13% low and 23% (31 cases, and 1 with no value). Over amorphous materials of all sorts, they were 1% high and 2% for 50 bond lengths, and 1% high and 13% for 53 coordination numbers. No formation energy or thermal conductivity was compared.", "properties": {"density": {"bar": "met", "least_change_taken_as_resolved": "12%"}, "Young's modulus": {"bar": "missed, with an error in a change of 21% (23% among films), against a bar of 11% and 64% for predicting no change", "least_change_taken_as_resolved": "26%"}, "refractive index": {"bar": "missed, with an error in a change of 4.1% among films, against a bar of 3.5% and 19% for predicting no change", "least_change_taken_as_resolved": "7%"}, "dielectric constant κ": {"bar": "missed, with an error in a change of 37% (45% among films), against a bar of 15% and 90% for predicting no change", "least_change_taken_as_resolved": "57%"}, "Tauc gap": {"bar": "missed, with an error in a change of 23%, against a bar of 9% and 39% for predicting no change", "least_change_taken_as_resolved": "26%"}, "mean bond length": {"bar": "missed, with an error in a change of 2.7% among films, against a bar of 2% and 22% for predicting no change", "least_change_taken_as_resolved": "4%"}, "mean coordination number": {"bar": "missed, with an error in a change of 13% (15% among films), against a bar of 10% and 69% for predicting no change", "least_change_taken_as_resolved": "17%"}}}, "atoms_in_the_cell": {"B": 26, "Na": 8, "O": 61, "Si": 9}, "density_g_per_cm3": 2.218, "youngs_modulus_gpa": 40.099, "mean_coordination": 3.86, "mean_bond_length_angstrom": 1.739, "formation_energy_ev_per_atom": -2.608, "bulk_modulus_gpa": 24.859, "shear_modulus_gpa": 16.285, "failures": [], "structure_from_the_learned_potential": {"cubic_cell_side_angstrom": 10.902, "positions_angstrom": {"B": [[3.537, 10.136, 0.779], [6.208, 2.439, 4.48], [8.33, 0.474, 0.924], [1.076, 2.849, 4.833], [6.236, 0.075, 3.977], [1.96, 1.165, 9.042], [9.319, 6.109, 10.168], [6.327, 5.726, 6.533], [1.145, 9.564, 0.811], [7.294, 7.508, 10.054], [6.11, 4.907, 3.974], [4.89, 1.736, 8.017], [0.359, 7.869, 10.085], [5.896, 5.38, 9.087], [5.473, 3.07, 10.193], [8.565, 5.384, 3.987], [7.336, 1.896, 0.393], [5.599, 8.556, 0.737], [8.092, 2.32, 6.279], [1.976, 9.256, 3.777], [4.467, 9.259, 4.207], [10.435, 0.301, 1.778], [0.138, 2.67, 2.546], [9.746, 3.974, 5.698], [3.53, 1.68, 0.052], [0.815, 4.724, 1.491]], "Na": [[8.39, 3.025, 9.001], [7.046, 7.868, 4.362], [9.477, 7.92, 1.669], [6.843, 5.31, 0.948], [2.909, 4.421, 9.897], [3.23, 0.836, 4.579], [3.764, 3.728, 2.27], [0.064, 5.056, 8.307]], "O": [[8.84, 3.376, 6.703], [7.136, 0.967, 1.439], [6.9, 2.458, 5.649], [7.005, 6.949, 6.483], [2.463, 9.281, 0.666], [7.34, 5.587, 3.421], [1.954, 4.347, 0.988], [2.98, 6.689, 2.418], [1.481, 9.874, 4.896], [3.239, 9.55, 3.396], [10.276, 5.265, 6.19], [5.657, 9.825, 3.578], [4.479, 2.612, 0.301], [6.79, 3.045, 0.027], [0.202, 8.699, 0.287], [6.676, 8.565, 10.841], [5.549, 1.255, 4.093], [5.203, 4.437, 9.845], [9.142, 4.894, 9.744], [4.664, 7.817, 4.218], [0.747, 10.636, 1.58], [0.486, 6.112, 1.754], [9.374, 6.545, 4.077], [6.03, 5.138, 7.74], [3.038, 9.49, 7.762], [5.506, 8.741, 7.665], [5.949, 5.137, 5.39], [7.843, 8.065, 8.816], [6.29, 6.464, 9.782], [8.518, 1.043, 6.613], [5.021, 5.437, 3.154], [5.624, 2.113, 9.098], [8.483, 1.299, 10.701], [10.828, 3.043, 5.473], [1.265, 8.207, 9.123], [1.112, 6.044, 4.284], [4.959, 0.404, 7.643], [7.567, 0.022, 4.333], [7.746, 9.371, 6.474], [8.394, 6.909, 10.861], [8.974, 4.205, 4.472], [2.701, 1.958, 9.878], [3.349, 0.596, 0.851], [5.382, 7.51, 1.63], [4.788, 9.661, 0.69], [1.762, 1.564, 7.768], [10.581, 6.73, 9.903], [6.036, 3.48, 3.666], [10.287, 1.55, 2.268], [1.178, 2.584, 3.468], [2.044, 4.239, 7.835], [0.443, 9.896, 7.291], [10.877, 7.822, 5.836], [9.833, 10.163, 5.148], [10.723, 3.828, 1.93], [4.117, 2.592, 7.289], [9.258, 10.526, 1.438], [1.53, 10.834, 9.464], [2.28, 2.741, 5.5], [4.321, 9.859, 5.53], [1.127, 8.367, 3.113]], "Si": [[10.657, 6.397, 5.125], [4.474, 9.856, 7.128], [7.042, 8.271, 7.46], [0.195, 9.414, 5.789], [2.522, 2.93, 7.144], [8.384, 10.626, 5.691], [1.455, 6.776, 2.861], [4.505, 6.926, 2.876], [1.58, 9.604, 8.396]]}}, "structure_relaxed_by_dft": {"cubic_cell_side_angstrom": 10.824, "positions_angstrom": {"B": [[3.48, 10.082, 0.799], [6.144, 2.426, 4.428], [8.192, 0.332, 1.028], [1.062, 2.829, 4.812], [6.187, 0.096, 3.903], [1.922, 1.203, 8.999], [9.254, 6.028, 10.109], [6.291, 5.665, 6.472], [1.094, 9.472, 0.812], [7.281, 7.507, 9.977], [6.077, 4.877, 3.906], [4.908, 1.735, 7.958], [0.344, 7.781, 9.987], [5.878, 5.364, 9.03], [5.478, 3.038, 10.166], [8.513, 5.375, 3.929], [7.261, 1.79, 0.466], [5.577, 8.55, 0.709], [7.996, 2.328, 6.253], [1.966, 9.201, 3.686], [4.447, 9.19, 4.151], [10.285, 0.224, 1.863], [0.087, 2.591, 2.546], [9.656, 3.969, 5.671], [3.493, 1.687, 0.1], [0.807, 4.63, 1.475]], "Na": [[8.346, 2.864, 9.028], [7.033, 7.847, 4.303], [9.399, 7.823, 1.737], [6.861, 5.234, 0.907], [2.909, 4.494, 9.851], [3.155, 0.843, 4.451], [3.761, 3.644, 2.299], [0.015, 4.943, 8.251]], "O": [[8.74, 3.389, 6.682], [6.986, 0.857, 1.499], [6.803, 2.438, 5.618], [7.008, 6.867, 6.423], [2.417, 9.215, 0.652], [7.296, 5.592, 3.352], [1.97, 4.26, 1.019], [2.96, 6.648, 2.338], [1.487, 9.846, 4.798], [3.232, 9.481, 3.295], [10.19, 5.264, 6.155], [5.647, 9.741, 3.526], [4.483, 2.577, 0.34], [6.794, 2.974, 0.092], [0.162, 8.603, 0.274], [6.676, 8.578, 10.755], [5.458, 1.253, 4.041], [5.235, 4.419, 9.839], [9.025, 4.804, 9.723], [4.629, 7.746, 4.176], [0.685, 10.531, 1.599], [0.458, 6.018, 1.728], [9.332, 6.533, 4.021], [5.962, 5.095, 7.682], [3.04, 9.503, 7.742], [5.488, 8.664, 7.567], [5.916, 5.083, 5.323], [7.847, 8.047, 8.728], [6.252, 6.484, 9.68], [8.431, 1.048, 6.585], [4.98, 5.386, 3.094], [5.64, 2.105, 9.051], [8.408, 1.15, 10.724], [10.737, 3.035, 5.453], [1.227, 8.167, 9.022], [1.13, 5.993, 4.245], [5.016, 0.418, 7.548], [7.519, 0.094, 4.264], [7.714, 9.288, 6.349], [8.36, 6.878, 10.789], [8.897, 4.192, 4.43], [2.699, 1.972, 9.827], [3.262, 0.617, 0.914], [5.361, 7.492, 1.588], [4.738, 9.631, 0.648], [1.72, 1.624, 7.732], [10.531, 6.611, 9.814], [6.049, 3.452, 3.579], [10.124, 1.479, 2.336], [1.142, 2.521, 3.453], [2.059, 4.288, 7.784], [0.454, 9.899, 7.21], [0.004, 7.812, 5.778], [9.782, 10.156, 5.054], [10.624, 3.726, 1.871], [4.106, 2.584, 7.256], [9.11, 10.325, 1.593], [1.465, 10.798, 9.419], [2.281, 2.758, 5.461], [4.27, 9.801, 5.462], [1.101, 8.298, 3.051]], "Si": [[10.606, 6.381, 5.089], [4.47, 9.807, 7.057], [7.029, 8.207, 7.372], [0.212, 9.406, 5.713], [2.524, 2.963, 7.104], [8.328, 10.583, 5.614], [1.444, 6.708, 2.806], [4.481, 6.88, 2.813], [1.564, 9.58, 8.337]]}}, "run_times": ["melt and quench on the learned potential PET-MAD-S 1.6 (with VASP's single points, to correct its pressure), 6 runs (96 to 104 atoms): 5,805 to 12,353 s each on 4 vCPUs (AMD EPYC, Intel Xeon).", "r²SCAN+rVV10 relaxation in VASP, 6 runs (96 to 104 atoms): 871 to 3,485 s each on 16 vCPUs (AMD EPYC, Intel Xeon).", "r²SCAN response to a field in VASP, 4 runs (99 to 104 atoms): 1,269 to 1,966 s each on 16 vCPUs (AMD EPYC, Intel Xeon).", "r²SCAN response to a field in VASP (again, by damped steps, as the Born charges had missed their sum rule) (104 atoms): 1,589 s on 16 vCPUs (Intel Xeon).", "r²SCAN+rVV10 force constants in VASP, 4 runs (99 to 104 atoms): 961 to 1,463 s each on 16 vCPUs (AMD EPYC).", "r²SCAN+rVV10 elastic constants in VASP, 6 runs (96 to 104 atoms): 1,366 to 3,454 s each on 16 vCPUs (AMD EPYC, Intel Xeon).", "HSE06 levels in VASP, 4 runs (99 to 104 atoms): 116 to 213 s each on 16 vCPUs (AMD EPYC).", "r²SCAN optical spectrum in VASP, 4 runs (99 to 104 atoms): 530 to 1,034 s each on 16 vCPUs (AMD EPYC, Intel Xeon)."]}